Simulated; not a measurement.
{"formula": "NaPt5Ge2", "space_group": "Immm", "property": "orbital make-up of the electronic states", "method": {"name": "r²SCAN, with Löwdin's projections of the states", "program": "our DFT code", "known_error": "In our tests on 61 crystals, our DFT code and VASP agreed within 0.05 eV on a centre and 1 point on a share nine times in ten, but another choice of orbitals often changes a share by 10 to 60% of itself, and typically moves a centre by 0.1 eV, or by 0.3 for an early metal's d and 0.7 for a metal's p."}, "notes": ["Our DFT code projects the states on free atoms' orbitals, made orthogonal by Löwdin's method, and our own script averages over energy, so counts and shares are approximate.", "A shell's centre is the mean energy of the middle 80% of its filled states, over all its element's atoms, and its marks are the means around their 10% and 90% points. Its count includes its share of the bonds, so a formally empty shell has one too.", "Energies are from the Fermi level, and states are counted down to −12 eV, or −17 for Ge 4s and Ge 4p. A shell may have gaps between its marks, so its centre is a mean and needn't be a level. Weight in a distant band can pull a mark far out, and the centre too.", "Densities of states are of both spins, and are converged to about 5%, except beside narrow peaks and in dips. Those at the Fermi level are averaged over about 0.1 eV, so beside a steep edge they take in its tail.", "The rest of the states lies in shells that aren't named, such as most elements' outer s, or in no orbital, as between the atoms. Most metals' empty p shells aren't projected on, so their neighbours' counts and shares take in part of that weight.", "These states are calculated without spin–orbit coupling, which would split Pt 5d."], "structure": {"cell": {"a": 3.868, "b": 7.214, "c": 9.782}, "sites": [["Na", "2a", 0, 0, 0], ["Pt", "2d", 0.5, 0, 0.5], ["Pt", "8l", 0, 0.1971, 0.3538], ["Ge", "4j", 0.5, 0, 0.2473]], "relaxed_in": "r²SCAN", "starting_structure": "a calculated one from the Alexandria database"}, "values": {"filled_shells": {"Pt 5d": {"electrons_per_atom": 9.0, "centre_eV": -3.49, "lower_mark_eV": -5.9, "upper_mark_eV": -1.4}, "Ge 4s": {"electrons_per_atom": 1.5, "centre_eV": -9.64, "lower_mark_eV": -11.5, "upper_mark_eV": -2.3}, "Ge 4p": {"electrons_per_atom": 2.8, "centre_eV": -4.84, "lower_mark_eV": -7.1, "upper_mark_eV": -1.2}}, "states_at_the_fermi_level_per_eV_per_atom": 0.32, "mean_states_per_eV_per_atom_in_ranges_from_the_fermi_level": {"−1.5 to 0 eV": 0.53, "−0.3 to 0 eV": 0.35, "0 to 0.3 eV": 0.3, "0 to 1.5 eV": 0.35}, "shares_at_the_fermi_level_percent": {"Pt 5d": 59, "Ge 4p": 23, "Ge 4s": 3, "the rest": 14}, "states_at_the_fermi_level_per_eV_per_atom_of_its_element": {"Pt 5d": 0.3, "Ge 4s": 0.039, "Ge 4p": 0.3}}, "ground_state": {"method": "r²SCAN", "program": "our DFT code", "energy_above_hull_meV_per_atom": 11, "magnetic_order": "none"}, "notes_on_the_results": {"notes": ["Within 1.5 eV of the Fermi level the density of states, per eV and atom and averaged over about 0.1 eV, is highest (1.07) at the lower end of that range. Within 1.5 eV of the Fermi level it is lowest (0.28) at +0.35 eV."]}, "run_times": {"this_property": ["Our DFT code, r²SCAN single point with density of states (8 atoms, 10×10×10 k-mesh, 19×19×19 k-mesh for the density of states): 54 s on 16 vCPUs (Intel Xeon)."]}}